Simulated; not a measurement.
{"formula": "Bi4Te3S3", "space_group": "R3m", "property": "band gap under pressure", "method": {"name": "r²SCAN+rVV10, from cells of slightly less and more volume with the shape and atoms relaxed, at 0 K", "program": "dft", "known_error": "In our tests of r²SCAN on nine mostly stiff crystals without moments, the gap's dE/d ln V was on average 1.0 eV from the measured one and its dE/dP 7 meV per GPa, though a soft crystal's error per GPa can be many times that."}, "notes": ["Its molecules, chains or layers are only weakly bound to one another, so the modulus, and any slope per GPa, is rough.", "The remaining notes are on the crystal's structure and ground state.", "Without spin–orbit coupling, the gap in r²SCAN+rVV10 of a compound of Pb, Bi or Po can be far wider than the real one, as it is in PbTe and Bi₂Te₃.", "With spin–orbit coupling a gap in r²SCAN+rVV10 is usually too narrow, so it needn't be nearer the real one than the gap without."], "caution": "Some of these results are doubtful; see the notes after them.", "values": {"gap_slope_with_pressure_meV_per_GPa": null, "gap_slope_with_log_volume_eV": null, "least_direct_gap_slope_with_log_volume_eV": 2.82, "hydrostatic_bulk_modulus_GPa": 29.7}, "structure": {"cell": {"a": 4.197, "c": 59.633}, "sites": [["Bi", "3a", 0, 0, 0], ["Bi", "3a", 0, 0, 0.1013], ["Bi", "3a", 0, 0, 0.4937], ["Bi", "3a", 0, 0, 0.6072], ["Te", "3a", 0, 0, 0.1907], ["Te", "3a", 0, 0, 0.4046], ["Te", "3a", 0, 0, 0.9103], ["S", "3a", 0, 0, 0.3038], ["S", "3a", 0, 0, 0.689], ["S", "3a", 0, 0, 0.7979]], "relaxed_in": "r²SCAN+rVV10", "starting_structure": "a calculated one from the Materials Project"}, "ground_state": {"method": "r²SCAN+rVV10", "program": "dft", "energy_above_hull_meV_per_atom": 14, "band_gap_eV": 0.54, "band_gap_with_spin_orbit_eV": 0.0, "magnetic_order": "none"}, "notes_on_the_results": {"notes": ["With 2% less and more volume (steps of 0.02 in ln V), and the shape and atoms relaxed, the pressure changes by +0.66 and −0.52 GPa, which is a bulk modulus of 29.7 GPa. Each 1% of volume changes a by 0.15% and c by 0.70%.", "The r²SCAN+rVV10 gap changes by −55 meV when squeezed and by +29 meV when stretched. Those make no single slope, as the top of the valence bands moves to another k-point when stretched. The squeezed side alone gives a dE/d ln V of 2.76 eV and the stretched side 1.45, and neither counts as a result.", "The least direct gap changes by −58 meV when squeezed and by +55 meV when stretched, so its dE/d ln V is 2.82 eV and its dE/dP is −95.0 meV per GPa.", "Spin–orbit coupling closes the gap in r²SCAN+rVV10, so these values, which leave it out, may be far off."]}, "run_times": {"this_property": ["r²SCAN+rVV10 relaxation in a fixed cell, 5 runs (10 atoms, 169 k-points): from 11 s (3 steps) to 18 s (5 steps) on 16 vCPUs (AMD EPYC), summing to 72 s.", "r²SCAN+rVV10 single point with band energies, 3 runs (10 atoms, 100 k-points): from 16 s to 19 s (both of those: bands at 20 k-points) on 4 vCPUs (AMD EPYC), summing to 52 s.", "Together these used 23 vCPU-minutes."]}}